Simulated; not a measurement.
{"step": "SiH3N(CH3)2* → N(CH3)2* + SiH3*", "covered_by": "Si*, 18 in the cell, or 16.1 a nm²", "face": "CoSi₂(111)", "about": "Part of a network of reactions for the thermal atomic layer deposition of CoSi2 on itself. The slab was cut from the crystal at rev-vdW-DF2's lattice (a = 5.349 Å), and is 10.7 Å thick, with its lowest 50% of atoms held and Si outermost. In rev-vdW-DF2 it had the lowest surface energy of 18 endings of 9 low-index faces that aren't polar, each in its smallest cell, at chemical potentials midway between those of the film's equilibria with its two neighbouring solids. In rev-vdW-DF2's tests of this slab with Cl, CO and an adatom, a finer k-mesh than the energies' moved an energy of adsorption by up to 0.02 eV (1.6%), a wider cell (where the site was the same) by 0.01 eV (1.2%), and more held layers by 0.09 eV (7.5%), where the percentages are of those energies' mean size.", "method": "Plane-wave PAW DFT in our DFT code. rev-vdW-DF2 made the structures and vibrations, from starts that learned potentials proposed, and r²SCAN+rVV10, optB88-vdW and RPBE are single points on those structures. optB88-vdW is close kin to rev-vdW-DF2, so their agreement shows little. RPBE has no dispersion, so it binds large fragments too weakly, to the slab and to each other. A star marks what is adsorbed. Energies are electronic, with no zero-point energy unless they say so. PET-MAD ran with D3 dispersion. The slab is Co36Si72, with its lowest 54 atoms held, in a cell of 1.12 nm² by 30 Å, with a dipole correction. Its k-mesh is 2×2 shifted for structures and 3×3 shifted for energies, which are extrapolated from a Gaussian smearing of 0.2 eV. Each energy had a search for lower electronic states. rev-vdW-DF2's also tested for a magnet, and the other methods have spin only where it found one. In a bond or a structure the slab's atoms are marked (s) and the layer's (l), and z is from the slab's highest atom under the layer alone. Atoms count as bonded within 1.22 times the sum of their covalent radii plus 0.1 Å, and hollows of different stacking aren't told apart. Wavenumbers are with the slab held still, so by the reduced mass the stretch of a bond to one of its atoms is too low, by up to about half where that atom is much the lighter. The layer is held still too, so the stretch of a heavy atom's bond to one of its light atoms can be several times too low. The layer serves as the surface. Its atoms stay near their places in the lowest arrangement found in which all touch the slab, and none of the slab's moves by over about 1.8 Å. Each energy is taken against that layer alone. Whatever the equation names is added to the whole layer. Whether such a layer would form, or last at a process's temperature, isn't tested here. Each reactant and product is at its lowest found, in a cell of its own with the whole layer. But SiH3N(CH3)2* was sought by landing the free molecule, so a lower form may lie behind a barrier. A path may pass through such a form, and the values still count from the given one.", "the_layer_alone_in_rev-vdW-DF2": {"copies_by_their_bonds": {"Si to 1 Si": 9, "Si to 1 Co and 3 Si": 9}, "contacts_of_bonding_length_between_copies": {"Si–Si": 27}}, "search": "The learned potential PET-MAD began 18 scans and 40 guesses with the bonds half made, and refined the lowest. DFT tried 2 of its lowest paths, and a lower one may exist. Moves between sites are taken to be faster than the step.", "known_errors": ["Against 15 barriers of small molecules on Ru, Rh, Ir and NiAl, derived from measurements (three are those of functionals that match molecular beams, one of them RPBE), the mean absolute error was 0.41 eV (46% of the mean size) in rev-vdW-DF2, 0.50 (55%) in r²SCAN+rVV10, 0.35 (39%) in optB88-vdW and 0.16 (18%) in RPBE. On average rev-vdW-DF2 put the 7 from the gas 0.56 eV (77%) too low, the 5 splittings on the surface 0.29 eV (31%) too low and the 3 recombinations 0.28 eV (22%) too high. In rev-vdW-DF2, 29 differences between them of over 0.2 eV (0.87 on average) were 58% off, and 86% had the right sign. So rev-vdW-DF2 missed our pass mark (0.2 eV and 25%, with differences under 50% off and 85% right in sign). RPBE met it. Trends between faces are barely tested. No measured case had a halogen, a precursor or a large ligand, or was on Mo or a silicide.", "That check is of clean faces. Among spectators only two values were checked, water's binding among O on Ru and CO's barrier to burning among O on Rh (with 0.44 of a layer, against the measured 0.5), and the mean absolute error was 0.18 eV (20% of the mean size) in rev-vdW-DF2, 0.33 (37%) in r²SCAN+rVV10, 0.18 (21%) in optB88-vdW and 0.27 (30%) in RPBE. These are too few for a pass.", "A lower arrangement may exist. A fragment that is no step's reactant has seldom had such a start.", "Of 161 random states and tops on covered faces, a search twice as long from another seed found one lower by over 0.1 eV for 29 (18%), by 1.12 eV at most, and only a higher one for 25. It found one for 1 of the 2 that had none.", "In 14 random cases with no spin in the narrower cells, VASP's r²SCAN+rVV10 gave the saddles' heights over their two ends within 0.008 eV of this program's on average (1.0% of their mean size), and 0.04 eV at worst."], "outcome": "The top is a saddle that was converged on DFT's forces, with a negative curvature along its mode. DFT relaxations from its two sides gave the structures before and after it. Those could stop at 0.05 eV/Å, so either may be a shelf and no true minimum.", "top_above_the_reactants_eV": {"covered": {"rev-vdW-DF2": 0.39, "r²SCAN+rVV10": 0.43, "optB88-vdW": 0.43, "RPBE": 0.36, "range": "0.07 eV, 17% of their mean size (0.04 eV without RPBE)"}}, "top_above_the_free_molecule_eV": {"covered": {"rev-vdW-DF2": -0.38, "r²SCAN+rVV10": -0.57, "optB88-vdW": -0.39, "RPBE": 0.74, "range": "1.31 eV, 252% of their mean size (0.19 eV without RPBE)", "signs": "differ, but only by RPBE's"}}, "rates": {"about": "By transition-state theory, at kT/h over the highest in free energy of the top and the two sides, with no tunnelling, diffusion or count of equivalent paths. Where two fragments meet, a constant is per site, and is to be multiplied by both coverages. The adsorbate's atoms vibrate harmonically on a rigid slab, with imaginary modes and those under 50 cm⁻¹ raised to that, which understates the entropy of what is loosely bound. They leave out the layer's own vibrations and the entropy of its arrangements. The products apart have no energy here, so no rise to them is counted.", "°C": [200, 300, 400], "forward": {"rev-vdW-DF2_zero_point_change_to_the_top_eV": -0.06, "rev-vdW-DF2_prefactor_over_the_top_at_300_°C_per_s": "2.9e+12", "log10_rate_constant_per_s": {"rev-vdW-DF2": [8.9, 9.6, 10.0], "r²SCAN+rVV10": [8.5, 9.3, 9.8], "optB88-vdW": [8.5, 9.3, 9.8], "RPBE": [9.2, 9.8, 10.2], "range": [0.7, 0.5, 0.4], "range_without_RPBE": [0.4, 0.3, 0.2]}}, "from_the_gas": {"about": "Of an ideal gas that is trapped at every collision, and then either leaves or takes this step, on 15 sites a nm².", "collisions_per_site_and_s_at_10_Pa": [9300.0, 8500.0, 7800.0], "log10_chance_per_collision": {"rev-vdW-DF2": [-2.2, -2.7, -3.1], "r²SCAN+rVV10": [-0.4, -1.1, -1.7], "optB88-vdW": [-2.1, -2.7, -3.0], "RPBE": [-14.1, -12.6, -11.5], "range": [13.7, 11.5, 9.8], "range_without_RPBE": [1.8, 1.6, 1.4]}}}, "in_rev-vdW-DF2": {"apart": {"SiH3N(CH3)2*": "N to 1 Si", "SiH3*": "Si to 1 Si"}, "along_the_path": {"before": {"eV_against_the_top_on_the_structures_mesh": -0.4, "parting_N5–Si10_Å": 1.84, "bonded": "N to 1 Si"}, "top": {"eV_against_the_top_on_the_structures_mesh": 0.0, "parting_N5–Si10_Å": 2.34, "bonded": "N to 1 Si; Si to 1 Si"}, "after": {"eV_against_the_top_on_the_structures_mesh": -0.97, "parting_N5–Si10_Å": 3.79, "bonded": "N to 1 Si; Si to 1 Si"}}, "at_the_top": {"bonds_to_the_slab_Å": {"N5–Si(l)": [1.85], "Si10–Si(l)": [2.43]}, "own_bonds_Å": {"C1–N5": 1.48, "N5–C6": 1.48, "N5–Si10": 2.34, "Si10–H11": 1.52, "Si10–H12": 1.5, "Si10–H13": 1.51}, "bader_charge_e": -0.41, "bader_charges_e": {"C1": 0.29, "N5": -1.39, "C6": 0.29, "Si10": 2.17}, "work_function_eV": {"the_layer_alone": 5.13, "with_it": 4.37}, "wavenumbers_cm-1": "220i 101 105 118 185 208 235 243 256 277 341 375 458 495 768 839 857 917 987 1020 1074 1118 1127 1206 1385 1408 1417 1434 1435 1451 1868 2010 2096 2910 2911 2972 2974 3004 3009", "structure_Å": "C1 0.00 0.00 5.14; H2 -0.46 -0.91 4.74; H3 1.09 -0.07 5.01; H4 -0.23 0.07 6.21; N5 -0.55 1.19 4.46; C6 -0.03 2.42 5.09; H7 -0.30 2.41 6.16; H8 1.06 2.49 5.00; H9 -0.49 3.31 4.63; Si10 -2.88 1.12 4.60; H11 -2.49 -0.27 4.13; H12 -3.47 0.86 5.96; H13 -2.62 2.60 4.57; Si(l) -0.45 1.18 2.61; Si(l) -4.29 1.17 2.62"}}, "notes": ["SiH3N(CH3)2* is taken as it lands from the gas, with no full bond from its Si to the slab. A form with one may be much lower, and may be the one in which it lands on another face.", "The clean face's top is no saddle.", "In RPBE the reactant lies above the free molecule at this structure, so barriers and rates from that state mean little there."], "notes_on_the_results": {"doubts": ["The clean face's top moves an atom of the slab by 0.89 Å, so it doesn't simply lie on the face as that was cut."]}, "run_times": ["a search for a fragment's layers with the learned potential PET-MAD (134 atoms): 4,875 s on 16 vCPUs (AMD EPYC).", "anneals by molecular dynamics, and relaxations with a learned potential, and not DFT (126 atoms): 145 s on one shared H100.", "relaxations with a learned potential, and not DFT (126 atoms): 2 s on one shared H100.", "rev-vdW-DF2 relaxation of a slab in our DFT code, 3 runs (126 atoms): 55 to 87 s each on 16 vCPUs (AMD EPYC).", "rev-vdW-DF2 single point on a slab in our DFT code, with a search for lower electronic states, 4 runs (126 to 139 atoms): 33 to 643 s each on 16 vCPUs (AMD EPYC, Intel Xeon).", "a search for a fragment's poses with the learned potential PET-MAD (139 atoms): 1,208 s on 16 vCPUs (AMD EPYC).", "a search for a step's saddles with the learned potential PET-MAD (139 atoms): 3,493 s on 16 vCPUs (Intel Xeon).", "rev-vdW-DF2 search for a saddle and its ends in our DFT code, with the learned potential PET-MAD choosing the steps (139 atoms): 1,364 s on 16 vCPUs (Intel Xeon).", "r²SCAN+rVV10 single point on a slab in our DFT code, with a search for lower electronic states, 2 runs (126 to 139 atoms): 220 to 540 s each on 16 vCPUs (AMD EPYC, Intel Xeon).", "optB88-vdW single point on a slab in our DFT code, with a search for lower electronic states, 2 runs (126 to 139 atoms): 64 to 174 s each on 16 vCPUs (AMD EPYC, Intel Xeon).", "RPBE single point on a slab in our DFT code, with a search for lower electronic states, 2 runs (126 to 139 atoms): 60 to 90 s each on 16 vCPUs (AMD EPYC, Intel Xeon).", "rev-vdW-DF2 force constants of an adsorbate by finite differences in our DFT code, 3 runs (139 atoms): 490 to 1,305 s each on 16 vCPUs (AMD EPYC, Intel Xeon)."]}